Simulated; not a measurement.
{"series": "On bare anatase TiO₂(101), one Ti atom takes one HCOO after another", "what_changes": "their number", "about": "These values are gathered from the members' own records, and the series may have further members that aren't given here. A pair of members is compared in the methods that have both. The methods disagree on it if two put it in opposite orders, each by more than any stated margin, and it's otherwise too close to tell if one is within that margin. Signs are counted likewise. A percentage is null where the mean size is within the margin. Agreement between methods doesn't show that they're right.", "quantities": [{"quantity": "the energy to take up the last ligand from its acid, in eV", "methods_and_checks": ["A model of a step in thermal atomic layer etching. Materials and reagents are varied systematically, so this pair needn't be a known or workable etch. Each value is the energy of its equation's right side less the left, so a large positive one is a very unfavourable step. What isn't in square brackets is a gas. Each gas is the one written molecule, though some would condense or form dimers, as those of Al and Ga do strongly. Plane-wave PAW DFT, with no zero-point terms. Learned potentials proposed the structures, r²SCAN+rVV10 converged them, and any other method is a single point on those. RPBE has no dispersion term, so can put a state that dispersion binds, as it does a large adsorbed molecule, far too high. This sort missed our check against whether acetylacetone etches oxide powders continuously, a little or not at all, which tests only an order. Over 9 cases, the energy of an atom's whole removal from one flat face in r²SCAN+rVV10 put 7 of 20 like pairs (35%) in the measured order, where the mark was 75% and chance gives 50%. So these energies alone don't tell which oxides an acid etches. No other acid was tested. Split afterwards, 4 of 6 pairs of one valence were right, but only 3 of the other 14. The likely reason is that these energies lack the entropy of the gas that is used up, and so favour a metal that takes more ligands. With two or more ligands on the atom, one search alone can miss a far lower form. "], "members": [{"member": "1", "note": "[surface] + HCOOH → [Ti with 1 HCOO, 1 H].", "r²SCAN+rVV10": -1.42, "HSE06-D3(BJ)": -1.27, "rev-vdW-DF2": -1.12, "RPBE": -0.27, "ωB97M-V": -1.35}, {"member": "2", "note": "[Ti with 1 HCOO, 1 H] + HCOOH → [Ti with 2 HCOO, 2 H]. With 2 HCOO, 1 of the surface's own O has changed site. That state's energy includes this, on which the methods can differ much.", "r²SCAN+rVV10": -1.35, "HSE06-D3(BJ)": -1.19, "rev-vdW-DF2": -1.13, "RPBE": -0.32, "ωB97M-V": -1.28}, {"member": "3", "note": "[Ti with 2 HCOO, 2 H] + HCOOH → [Ti with 3 HCOO, 3 H]. With 2 HCOO, 1 of the surface's own O has changed site. That state's energy includes this, on which the methods can differ much. With 3 HCOO, 1 of the surface's own O has changed site. That state's energy includes this, on which the methods can differ much. By a learned potential, the surface with 3 HCOO on its Ti atom and 3 H on its O atoms is metastable by about 0.5 eV.", "r²SCAN+rVV10": -0.81, "HSE06-D3(BJ)": -0.64, "rev-vdW-DF2": -0.51, "ωB97M-V": -0.73}, {"member": "4", "note": "[Ti with 3 HCOO, 3 H] + HCOOH → [Ti with 4 HCOO, 4 H]. With 3 HCOO, 1 of the surface's own O has changed site. That state's energy includes this, on which the methods can differ much. With 4 HCOO, the Ti atom has moved 3.0 Å from its site, and is already partly removed. By a learned potential, the surface with 3 HCOO on its Ti atom and 3 H on its O atoms is metastable by about 0.5 eV. Its own record lists a doubt.", "r²SCAN+rVV10": -0.88, "HSE06-D3(BJ)": -0.88, "rev-vdW-DF2": -0.79, "ωB97M-V": -1.04}]}]}